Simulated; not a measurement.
{"formula": "LiSc2Mg5", "space_group": "I4/mmm", "property": "electric field gradients and quadrupole couplings", "method": {"name": "r²SCAN", "program": "dft", "known_error": "In our tests on 74 crystals, 83 quadrupole couplings of various elements lay typically 10% from the measured ones, and within 25% four times in five, though small ones can be far off."}, "notes": ["The gradients are for atoms at rest. Vzz is the tensor's principal value of largest size. A coupling is the size of eQVzz/h, for the isotope's tabulated quadrupole moment Q (Stone, IAEA, INDC(NDS)-0833, 2021). A site's number counts its element's sites in the structure's order."], "caution": "Some of these results are doubtful; see the notes after them.", "structure": {"cell": {"a": 4.569, "c": 17.257}, "sites": [["Li", "2a", 0, 0, 0], ["Sc", "4e", 0, 0, 0.2521], ["Mg", "2b", 0, 0, 0.5], ["Mg", "8g", 0, 0.5, 0.1199]], "relaxed_in": "r²SCAN", "starting_structure": "a calculated one from the Alexandria database"}, "values": {"sites": {"Li": {"Vzz_1e21_V_per_m2": 0.03}, "Sc": {"Vzz_1e21_V_per_m2": -0.94, "asymmetry": 0.0, "Vzz_axis": "along c", "isotope": "45Sc", "quadrupole_coupling_size_MHz": 4.99, "highest_NQR_line_MHz": 1.07}, "Mg1": {"Vzz_1e21_V_per_m2": -0.01}, "Mg2": {"Vzz_1e21_V_per_m2": -0.28, "asymmetry": 0.87, "isotope": "25Mg", "quadrupole_coupling_size_MHz": 1.37, "highest_NQR_line_MHz": 0.369}}}, "ground_state": {"method": "r²SCAN", "program": "dft", "energy_above_hull_meV_per_atom": 19, "magnetic_order": "none", "kind_of_order_is_decided_in_this_method": false}, "notes_on_the_results": {"notes": ["At Li, Mg1 and Mg2, a coarser mesh of k-points may change the gradient by up to a quarter, or by 0.04 × 10²¹ V/m² where it is small.", "At Li the asymmetry comes out as 0.00, and 7Li's coupling and highest NQR line as 0.028 and 0.014 MHz. Only Vzz is given as a value, and it shows only that the gradient is near zero, since in a metal so small a one may be mostly the k-mesh's noise.", "At Mg1 the asymmetry comes out as 0.00, and 25Mg's coupling and highest NQR line as 0.048 and 0.014 MHz. Only Vzz is given as a value, and it shows only that the gradient is near zero, since in a metal so small a one may be mostly the k-mesh's noise.", "Where the asymmetry is near 1, Vzz's sign and axis say little.", "The remaining notes are on the crystal's structure and ground state.", "The magnetic order is undecided, since the lowest states are too close to rank with confidence."]}, "run_times": {"this_property": ["r²SCAN single point with electric field gradients (8 atoms, 2,352 k-points): 5 s on 16 vCPUs (AMD EPYC).", "r²SCAN single point with electric field gradients (8 atoms, 1,125 k-points): 6 s on 4 vCPUs (AMD EPYC).", "Together these used 1.7 vCPU-minutes."]}}